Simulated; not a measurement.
{"formula": "K2PbPuCl8", "space_group": "P2/m", "property": "orbital make-up of the electronic states", "method": {"name": "r²SCAN+U (U = 1 eV on Pu), with Löwdin's projections of the states", "program": "dft", "known_error": "We haven't tested it with a U on an f shell, and without a U another choice of orbitals often changes a share by 10 to 60% of itself, and typically moves a centre by 0.1 eV, or by 0.3 for an early metal's d and 0.7 for a metal's p."}, "notes": ["The DFT code projects the states on free atoms' orbitals, made orthogonal by Löwdin's method, and our own script averages over energy, so counts and shares are approximate.", "A shell's centre is the mean energy of the middle 80% of its filled states, over all its element's atoms, and its marks are the means around their 10% and 90% points. Its count includes its share of the bonds, so a formally empty shell has one too.", "Energies are from the valence-band top, and states are counted down to −12 eV, or −17 for K 3p, Pb 6s, Pb 6p, Pu 6d and Cl 3p. A shell may have gaps between its marks, so its centre is a mean and needn't be a level. Weight in a distant band can pull a mark far out, and the centre too.", "The U lowers the filled states of the shell that it acts on and raises the empty ones, so these figures depend on its size.", "In reality the 5f states of Pu are much changed by spin–orbit coupling and by correlation, which are left out, so their figures are only a rough guide.", "The shares of the highest filled and the lowest empty state are means over any states that are degenerate with them. Those within 0.3 eV can differ, since a flatter band nearby can outweigh that state.", "The rest of the states lies in shells that aren't named, such as most elements' outer s, or in no orbital, as between the atoms. Most metals' empty p shells aren't projected on, so their neighbours' counts and shares take in part of that weight.", "The d shell of Pu is wide enough to take in part of the neighbours' states, so its weight in the filled states can be too high.", "These states are calculated without spin–orbit coupling, which would split Pb 6p.", "The remaining notes are on the crystal's structure and ground state.", "Without spin–orbit coupling, the gap in r²SCAN+U of a compound of Pb, Bi or Po can be far wider than the real one, as it is in PbTe and Bi₂Te₃.", "r²SCAN+U can choose the wrong magnetic order, or give one to a crystal that really has none."], "caution": "The crystal's structure or ground state is in some doubt; see the notes after the results.", "values": {"filled_shells": {"K 3p": {"electrons_per_atom": 6.0, "centre_eV": -11.88, "lower_mark_eV": -12.0, "upper_mark_eV": -11.8}, "Pb 6s": {"electrons_per_atom": 2.0, "centre_eV": -6.13, "lower_mark_eV": -7.5, "upper_mark_eV": -0.6}, "Pb 6p": {"electrons_per_atom": 1.1, "centre_eV": null, "lower_mark_eV": null, "upper_mark_eV": -1.6}, "Pu 6d": {"electrons_per_atom": 2.2, "centre_eV": null, "lower_mark_eV": null, "upper_mark_eV": -2.5}, "Pu 5f": {"electrons_per_atom": 4.8, "centre_eV": -2.55, "lower_mark_eV": -3.1, "upper_mark_eV": -1.3}, "Cl 3p": {"electrons_per_atom": 5.5, "centre_eV": -2.01, "lower_mark_eV": -3.4, "upper_mark_eV": -0.8}}, "shares_within_0.3_eV_of_the_valence_band_top_percent": {"Cl 3p": 82, "Pb 6s": 14, "Pu 5f": 1, "Pu 6d": 1, "the rest": 2}, "shares_within_0.3_eV_of_the_conduction_band_bottom_percent": {"Pu 5f": 85, "Cl 3p": 13, "the rest": 2}, "shares_of_the_highest_filled_state_percent": {"Cl 3p": 81, "Pb 6s": 15, "Pu 5f": 3, "the rest": 1}, "shares_of_the_lowest_empty_state_percent": {"Pu 5f": 92, "Cl 3p": 6, "the rest": 1}, "other_spins_edge_below_the_valence_band_top_eV": 0.05, "other_spins_edge_above_the_conduction_band_bottom_eV": 1.08, "top_and_bottom_have_opposite_spins": false}, "structure": {"cell": {"a": 6.488, "b": 8.826, "c": 7.155, "beta": 91.42}, "sites": [["K", "2i", 0, 0.2484, 0], ["Pb", "1g", 0.5, 0, 0.5], ["Pu", "1h", 0.5, 0.5, 0.5], ["Cl", "2m", 0.2437, 0, 0.186], ["Cl", "2n", 0.2744, 0.5, 0.1962], ["Cl", "4o", 0.2769, 0.2785, 0.6345]], "relaxed_in": "r²SCAN+U (U = 1 eV on Pu)", "starting_structure": "a calculated one from the Alexandria database"}, "ground_state": {"method": "r²SCAN+U", "program": "dft", "energy_above_hull_meV_per_atom": 65, "magnetic_order": "ferromagnetic", "kind_of_order_is_decided_in_this_method": false}, "notes_on_the_results": {"notes": ["Part of Pb 6p lies far down, among the s bands, which pull its lower mark down to −13.9 eV, and can pull its centre too, which comes out at −4.12 eV, so neither is given as a value.", "Part of Pu 6d lies far down, among the s bands, which pull its lower mark down to −14.7 eV, and can pull its centre too, which comes out at −5.66 eV, so neither is given as a value.", "The highest energy at which K 3p holds most of the states is −11.74 eV, and the next band begins 4.85 eV above that.", "The remaining notes are on the crystal's structure and ground state.", "The ground state's moments on plutonium are the spins alone, without the orbital moments that spin–orbit coupling brings. The real moments on plutonium, and their order, may be quite different, or they may vanish.", "The magnetic order is undecided, since the lowest states are too close to rank with confidence.", "An order of the f orbitals strains the crystal by up to 0.8% and shifts atoms by up to 0.05 Å, which is averaged out in the structure that is given.", "The electrons with a U may settle in several states, and this is the lowest that a search found in this cell."]}, "run_times": {"this_property": ["r²SCAN+U single point with density of states (12 atoms, 80 k-points, 504-point k-mesh for the density of states, spin-polarised): 4.1 min on 16 vCPUs (Intel Xeon)."]}}